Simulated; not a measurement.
{"material": "amorphous Zr₇₄Hf₂₀Si₆ oxide", "family": "amorphous high-κ oxides", "design": {"base": "Zr", "second": "Si", "second_percent": 6, "third": "Hf", "third_percent": 20, "fourth": null, "fourth_percent": 0, "nitrogen": 0}, "nominal_atomic_percent": {"Hf": 6.67, "O": 66.67, "Si": 2.0, "Zr": 24.67}, "method": "The learned potential PET-MAD-S 1.6 cooled 6 melts of about 102 atoms (starting temperature 3700 to 4100 K) at 81 to 260 K/ps, with its pressure corrected to DFT's, to 45% of their starting temperature, and then to 300 K in a few ps. r²SCAN+rVV10 then relaxed each glass's atoms and volume at 0 K. Springs kept the hot anions from pairing. So fast a quench leaves more disorder than a real glass has, and the composition may really crystallise or unmix. VASP then calculated the cells in r²SCAN+rVV10 at one k-point, without spin. A cell counts as relaxed if no force is over 0.15 eV/Å. A learned potential proposes how the ions follow a strain or a field, and directions in which it slides are pinned. That can leave one cell's modulus a fifth too high. The moduli are Voigt's averages, an upper bound. Neighbours are counted within 1.32 times the cation's usual distance to its three nearest anions, and their means are over the cations. The mean bond length averages each kind of bond's median. The formation energy is from the elements' crystals and molecules, whose runs had their own cutoff and k-meshes, with no correction. The electrons' responses are plain r²SCAN's. The spectrum is of independent electrons on a finer mesh, with the empty bands raised by HSE06's shift. Tauc's line is fitted where α is 30,000 to 200,000 per cm, and no gap is given where it ends well below the cells' lowest transitions. The index is at 633 nm, from ε∞ in a finite field, with that spectrum's dispersion.", "check_against_measurements": {"summary": "Against measurements on dense films and bulk glasses of oxides and oxynitrides, this method's mean error, and its root-mean-square error in a change, were: density 1% low and 5% (45 cases); Young's modulus 18% low and 21% (29 cases); index 1% high and 3% (34 cases); dielectric constant κ 3% low and 37% (76 cases); Tauc gap 13% low and 23% (31 cases, and 1 with no value). Over amorphous materials of all sorts, they were 1% high and 2% for 50 bond lengths, and 1% high and 13% for 53 coordination numbers. No formation energy or thermal conductivity was compared.", "properties": {"density": {"bar": "met", "least_change_taken_as_resolved": "12%"}, "Young's modulus": {"bar": "missed, with an error in a change of 21% (23% among films), against a bar of 11% and 64% for predicting no change", "least_change_taken_as_resolved": "26%"}, "refractive index": {"bar": "missed, with an error in a change of 4.1% among films, against a bar of 3.5% and 19% for predicting no change", "least_change_taken_as_resolved": "7%"}, "dielectric constant κ": {"bar": "missed, with an error in a change of 37% (45% among films), against a bar of 15% and 90% for predicting no change", "least_change_taken_as_resolved": "57%"}, "Tauc gap": {"bar": "missed, with an error in a change of 23%, against a bar of 9% and 39% for predicting no change", "least_change_taken_as_resolved": "26%"}, "mean bond length": {"bar": "missed, with an error in a change of 2.7% among films, against a bar of 2% and 22% for predicting no change", "least_change_taken_as_resolved": "4%"}, "mean coordination number": {"bar": "missed, with an error in a change of 13% (15% among films), against a bar of 10% and 69% for predicting no change", "least_change_taken_as_resolved": "17%"}}}, "known_limit": "In the comparison with measurements, five of nine films with much La or Zr had a calculated κ of 1.6 to 1.8 times the measured one, though two of LaLuO₃ had a third too little. So a rise in κ that comes from adding either may not be real.", "density_g_per_cm3": {"mean": 6.127, "standard_error": 0.056, "cells": 6}, "youngs_modulus_gpa": {"mean": 136.993, "standard_error": 3.807, "cells": 6}, "refractive_index": {"mean": 2.136, "standard_error": 0.01, "cells": 4}, "static_dielectric_constant": {"mean": 21.119, "standard_error": 0.74, "cells": 4}, "tauc_gap_ev": {"mean": 5.135, "standard_error": 0.07, "cells": 4}, "mean_coordination": {"mean": 6.384, "standard_error": 0.055, "cells": 6}, "mean_bond_length_angstrom": {"mean": 2.107, "standard_error": 0.003, "cells": 6}, "formation_energy_ev_per_atom": {"mean": -3.625, "standard_error": 0.007, "cells": 6}, "reuss_lower_bound_on_youngs_modulus_gpa": 126.821, "neighbours": {"Hf": {"O": {"number": 6.488, "median_distance_angstrom": 2.112}}, "O": {"Hf": {"number": 0.655, "median_distance_angstrom": 2.112}, "Si": {"number": 0.118, "median_distance_angstrom": 1.631}, "Zr": {"number": 2.419, "median_distance_angstrom": 2.129}}, "Si": {"O": {"number": 4.0, "median_distance_angstrom": 1.631}}, "Zr": {"O": {"number": 6.547, "median_distance_angstrom": 2.129}}}, "spectrum": {"note": "Near and below the gap it includes the defect states that so fast a quench leaves.", "photon_energy_ev": [4.1, 4.6, 5.1, 5.6, 6.1, 6.6, 7.1, 7.6, 8.1], "epsilon_2": [0.0, 0.0, 0.027, 0.382, 1.453, 3.114, 4.584, 5.438, 5.655]}, "notes_on_the_results": {"remarks": ["2 of the 6 melts showed Bragg peaks at first, and ended amorphous only when cooled again, faster.", "HSE06's highest filled and lowest empty levels at Γ, which may be a defect's, lie 5.30, 5.10, 5.05, 4.65 eV apart in the cells. It puts the six levels on each side of the gap 1.13 eV further apart, on average, than r²SCAN does.", "Tauc's line is fitted to the cells' mean r²SCAN spectrum of independent electrons, raised by that much, where α is 30,000 to 200,000 cm⁻¹. α first reaches 10,000 cm⁻¹ at 5.30 eV and 100,000 cm⁻¹ at 5.90 eV.", "The cells' own indices are 2.125, 2.117, 2.144, 2.159, and those cells' mean density is 6.085 g/cm³."]}, "run_times": ["melt and quench on the learned potential PET-MAD-S 1.6 (with VASP's single points, to correct its pressure), 6 runs (99 to 102 atoms): 6,125 to 12,467 s each on 4 vCPUs (AMD EPYC, Intel Xeon).", "r²SCAN+rVV10 relaxation in VASP, 6 runs (99 to 102 atoms): 270 to 744 s each on 16 vCPUs (AMD EPYC, Intel Xeon).", "r²SCAN response to a field in VASP, 4 runs (99 to 102 atoms): 1,592 to 3,982 s each on 16 vCPUs (AMD EPYC, Intel Xeon).", "r²SCAN+rVV10 force constants in VASP, 4 runs (99 to 102 atoms): 580 to 744 s each on 16 vCPUs (AMD EPYC, Intel Xeon).", "r²SCAN+rVV10 elastic constants in VASP, 6 runs (99 to 102 atoms): 766 to 1,335 s each on 16 vCPUs (AMD EPYC, Intel Xeon).", "HSE06 levels in VASP, 4 runs (99 to 102 atoms): 203 to 303 s each on 16 vCPUs (AMD EPYC, Intel Xeon).", "r²SCAN optical spectrum in VASP, 4 runs (99 to 102 atoms): 577 to 1,104 s each on 16 vCPUs (AMD EPYC)."]}